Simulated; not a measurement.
{"formula": "UBi", "space_group": "R-3m", "property": "electric field gradients and quadrupole couplings", "method": {"name": "r²SCAN+rVV10", "program": "dft", "known_error": "In our tests on 74 crystals, none a known magnet or with a U, 83 quadrupole couplings lay typically 10% from the measured ones, but small ones can be far off, and in four salts with nearly degenerate d orbitals Fe's Mössbauer splittings were mostly 1.6 to 3 times too large."}, "notes": ["The gradients are for atoms at rest. Vzz is the tensor's principal value of largest size. A coupling is the size of eQVzz/h, for the isotope's tabulated quadrupole moment Q (Stone, IAEA, INDC(NDS)-0833, 2021, and for Bi arXiv:2503.19488). The gradients are calculated with harder PAW data than usual, which can change the gradients at elements other than Bi by about a tenth.", "Spin–orbit coupling is left out, which can move the gradients at and beside U and Bi. In our tests it moved some heavy elements' by next to nothing, and Bi's in Bi₂Se₃ by over half.", "The gradients are those of the magnetic state, whose order, uneven filling of the orbitals or slight distortion can give a site a gradient or an asymmetry that the structure's symmetry forbids. Where it makes a site's atoms differ, the largest is given. An NQR line leaves out the hyperfine field of that order, which would split it.", "The remaining notes are on the crystal's structure and ground state.", "A partly filled 5f shell has several states in r²SCAN, and a calculation can end in one that is up to 0.1 eV per atom above the lowest, with another gap and another ranking of the magnetic orders. In our tests, r²SCAN's volumes for metals with moments on uranium ran from 4% too small to 7% too large. An order of the 5f electrons can distort a crystal far more here than it really does: in our tests it strained a cubic one by 3.5%.", "DFT can miss strong correlation in the 5f bands of uranium, so the real states at the Fermi level may be quite different.", "r²SCAN+rVV10 can give a metal moments that are too large, or that the real one lacks, and can choose the wrong order."], "caution": "The crystal's structure or ground state is in some doubt; see the notes after the results.", "structure": {"cell": {"a": 4.443, "c": 11.601}, "sites": [["U", "3a", 0, 0, 0], ["Bi", "3b", 0, 0, 0.5]], "relaxed_in": "r²SCAN+rVV10", "starting_structure": "a measured one from the Crystallography Open Database"}, "values": {"sites": {"U": {"Vzz_1e21_V_per_m2": null}, "Bi": {"Vzz_1e21_V_per_m2": -5.42, "asymmetry": 0.0, "Vzz_axis": "along c", "isotope": "209Bi", "quadrupole_coupling_size_MHz": 55.3, "highest_NQR_line_MHz": 9.22}}}, "ground_state": {"method": "r²SCAN+rVV10", "program": "dft", "energy_above_hull_meV_per_atom": 0, "magnetic_order": "ferromagnetic", "kind_of_order_is_decided_in_this_method": false}, "notes_on_the_results": {"notes": ["In 10²¹ V/m², Vzz comes out as +2.12 (asymmetry 0.00) at U. That isn't given as a value, since the f shell may be partly filled, and this calculation can't be relied on for which of its orbitals are filled.", "By Löwdin's projections, Bi's p orbital along the axis of Vzz holds 1.22 electrons, and the two across it 1.21 each on average. These counts move charge from anions to cations, so they compare only between sites with like neighbours, and to about 0.03 electron. In our tests an imbalance of under 0.2 electron followed the gradient poorly.", "The remaining notes are on the crystal's structure and ground state.", "The crystal's relaxation began in space group Fm-3m with 2 atoms in the primitive cell, and didn't keep that symmetry.", "The ground state's moments on uranium are the spins alone, without the orbital moments that spin–orbit coupling brings. The real moments on uranium, and their order, may be quite different, and in many such metals they vanish.", "The magnetic order is undecided, since an order that lay near or below parallel spins in rougher runs has no final run on this structure.", "Spin–orbit coupling takes the ground state's density of states at the Fermi level from 0.19 to 0.24 per eV per atom."]}, "run_times": {"this_property": ["r²SCAN+rVV10 single point with electric field gradients, 2 runs (4 atoms, spin-polarised, 800 eV cutoff): 2.6 min (3,200 k-points) and 5.4 min (8,788 k-points) on 16 vCPUs (AMD EPYC).", "r²SCAN+rVV10 single point (4 atoms, 1,728 k-points, spin-polarised): 48 s on 16 vCPUs (AMD EPYC).", "Together these used 2.4 vCPU-hours."]}}